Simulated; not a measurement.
{"formula": "Hf3ZrN", "space_group": "Pm-3m", "property": "relaxed structure and formation energy", "method": {"name": "r²SCAN", "program": "dft", "known_error": "On compounds other than oxides and halides in our tests, it missed measured formation enthalpies by 0.06 eV per atom and volumes by 1.6% on average. Its competing phases and elements may have used one too. Put on one zero, their energies agreed within 0.13 meV per atom in nine of ten, but about one magnetic run in fifty ended in another state."}, "notes": ["A learned potential took the relaxation's first steps, and DFT finished it. No distortion of lower symmetry was looked for, except any that an order of spins or orbitals brings, so the crystal may be unstable against one.", "The values with spin–orbit coupling rest on a further run, with no atom moved. All the others leave it out.", "The hull is built from a list of measured and predicted phases of these elements, in the same method. Most of those were relaxed by a learned potential and then loosely by DFT, which in a few left the potential's cell as it was.", "In our tests the cohesive energies of 22 transition metals missed by 0.4 eV per atom on average, and a compound carries its elements' errors in proportion.", "The states at the Fermi level are averaged over about 0.1 eV.", "The formation energy is relative to hcp Hf, ω-Zr (lower in r²SCAN than its usual form) and N₂ molecules."], "caution": "Some of these results are doubtful; see the notes after them.", "values": {"formation_energy_eV_per_atom": -0.763, "energy_above_hull_meV_per_atom": 83, "cohesive_energy_eV_per_atom": 6.68, "band_gap_eV": 0.0, "states_at_fermi_level_per_eV_per_atom": 0.81, "unenhanced_sommerfeld_coefficient_mJ_per_K2_per_mol_of_atoms": 1.92, "density_g_per_cm3": 11.61, "volume_Å3_per_atom": 18.33, "magnetic_order": "none", "formation_energy_with_spin_orbit_eV_per_atom": -0.765, "band_gap_with_spin_orbit_eV": 0.0, "states_at_fermi_level_with_spin_orbit_per_eV_per_atom": 0.81, "dimensions_of_bonding": 3, "is_polar": false, "nearest_neighbours_Å": {"Hf–N": 2.25, "Hf–Zr": 3.19}, "neighbours": {"Hf": "2 N at 2.25 Å (180° apart), 8 Hf at 3.19 Å and 4 Zr at 3.19 Å", "Zr": "12 Hf at 3.19 Å [cuboctahedron]", "N": "6 Hf at 2.25 Å [NHf₆ octahedron]"}, "lowest_mixture_of_other_formulas": [{"formula": "Hf3N", "space_group": "P6_322", "share_of_atoms": 0.7, "formation_energy_eV_per_atom": -1.051, "structure_is_from": "Alexandria"}, {"formula": "HfZr2", "space_group": "P6/mmm", "share_of_atoms": 0.225, "formation_energy_eV_per_atom": -0.03, "structure_is_from": "OQMD"}, {"formula": "Zr2N", "space_group": "P4_2/mnm", "share_of_atoms": 0.075, "formation_energy_eV_per_atom": -1.38, "structure_is_from": "the Materials Project"}], "energy_above_that_mixture_meV_per_atom": 83}, "structure": {"cell": {"a": 4.508}, "sites": [["Hf", "3c", 0, 0.5, 0.5], ["Zr", "1a", 0, 0, 0], ["N", "1b", 0.5, 0.5, 0.5]], "relaxed_in": "r²SCAN", "before_relaxation": {"source": "a calculated one from the Alexandria database", "space_group": "Pm-3m", "cell": {"a": 4.516}, "sites": [["Hf", "3c", 0, 0.5, 0.5], ["Zr", "1a", 0, 0, 0], ["N", "1b", 0.5, 0.5, 0.5]]}}, "notes_on_the_results": {"notes": ["Another structure of this formula, one from Alexandria in space group Cm, lies 45 meV per atom below the crystal. That structure has a formation energy of −0.808 eV per atom and 18.8 Å³ per atom, and is listed with 10 atoms in its primitive cell. On its own mesh of k-points, that structure's gap is zero in r²SCAN.", "No lower state came from starting with parallel or opposed spins. The first, coarse run had moments, which died in the relaxation."]}, "run_times": {"relaxation_and_ground_state": ["The learned potential PET-MAD, first guess at the structure, which DFT may not use (5 atoms): 11 s on 4 vCPUs (Intel Xeon).", "r²SCAN single point, 10 runs: from 7 s (5 atoms, 500 k-points, light settings) to 30 s (10 atoms, 250 k-points, spin-polarised, light settings) on 4 vCPUs (AMD EPYC), summing to 2.3 min.", "r²SCAN relaxation, 2 runs (5 atoms, 500 k-points, spin-polarised, 4 steps): 14 to 16 s each on 4 vCPUs (AMD EPYC).", "r²SCAN single point with band energies (5 atoms, 500 k-points, bands at 118 k-points): 13 s on 4 vCPUs (AMD EPYC).", "r²SCAN single point with density of states (5 atoms, 256 k-points, 2,048-point k-mesh for the density of states): 10 s on 4 vCPUs (AMD EPYC).", "r²SCAN+SOC single point with density of states (5 atoms, 256 k-points, 2,048-point k-mesh for the density of states): 9 s on 16 vCPUs (AMD EPYC).", "Together these used 16 vCPU-minutes."]}}